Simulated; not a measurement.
{"formula": "Mg3Bi2", "space_group": "P-3m1", "property": "the elastic constants, and the bulk, shear and Young's moduli", "method": {"name": "small strains, starting from the crystal as relaxed in r²SCAN", "program": "our DFT code", "run_in": "r²SCAN", "as_run": ["Our DFT code strained the relaxed crystal, in r²SCAN."], "in_general": "The cell is strained slightly along each independent direction, its atoms are relaxed, and the elastic constants are read from the stresses, in the ground state's own method and magnetic order. The moduli are Hill's means for a dense polycrystal at 0 K. They say how a perfect crystal gives at first, and nothing of when it yields or breaks. Our DFT code, VASP or ABINIT gives the forces and stresses, and our own scripts fit the constants to them. Outside our DFT code they also relax the atoms, and they correct VASP's stress for its cutoff."}, "notes": ["Our DFT code strained the relaxed crystal, in r²SCAN."], "structure": {"cell": {"a": 4.665, "c": 7.407}, "sites": [["Mg", "1a", 0, 0, 0], ["Mg", "2d", "1/3", "2/3", 0.3709], ["Bi", "2d", "1/3", "2/3", 0.7762]], "relaxed_in": "r²SCAN", "starting_structure": "a calculated one from the Materials Project"}, "values": {"bulk_modulus_in_GPa": 41, "shear_modulus_in_GPa": 17, "Young's_modulus_in_GPa": 45}, "notes_on_the_results": {"notes": ["Elastic constants in GPa (atoms relaxed under strains of about 1%, x along a and y in the plane of a and b): C₁₁ = 70.4, C₁₂ = 34.9, C₁₃ = 19.8, C₃₃ = 77.6, C₄₄ = 14.3, C₁₄ = −6.1.", "A polycrystal, by Hill's mean: bulk modulus 40.8 GPa, shear modulus 17.1 GPa, Young's modulus 44.9 GPa, Poisson's ratio 0.32."]}, "run_times": {"this_calculation": ["Our DFT code, r²SCAN relaxation in a fixed cell for the elastic constants, 4 runs (5 atoms, 2,025 k-points): from 54 s (3 steps) to 65 s (4 steps) on 16 vCPUs, summing to 3.8 min."]}}